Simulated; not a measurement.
{"material": "amorphous SiO₂/largely crystalline HfO₂ with an oxide layer of 50% Sn and 50% Zr", "family": "dipole layers between amorphous silica and largely crystalline hafnia", "design": {"dopant": "Zr", "codopant": "Sn", "share": 50}, "added_cations_1e14_per_cm2": {"Sn": 3.63, "Zr": 3.63}, "method": "Learned potentials made this structure. NEP89 quenched the two films, and PET-MAD relaxed them, and then, with every mass set to 25 u, melted the middle of the stack at 5000 K, held it at 3200 K for 4.5 ps, cooled it to 1400 K in 9 ps and then to 100 K, and relaxed it. r²SCAN at 500 eV (PAW, Γ point, dipole correction) then relaxed it for up to 12 steps, towards 0.12 eV/Å. Atoms tagged 0 stayed where the potentials put them, and those tagged 2 moved as one body. The undoped stacks' and crystalline oxides' values were calculated beforehand in the DFT code, with the same PAW files. A threshold shift is the vacuum step of a blank, which is the same stack with a layer of HfO₂, less this stack's.", "check_against_measurements": "This method missed its check: for six elements, differences between mean shifts were 0.32 V off, where 0.25 was allowed and predicting no change gives 0.44. That supports a large change's direction, and not its size. The other quantities are unchecked. No measured shift was compared for Sn. No measured shift was compared for Zr.", "limits": "There is no silicon channel, gate metal or fixed charge, and the layer was put at the interface by hand. The potentials have no explicit long-range electrostatics. PET-MAD's energies favour large dipoles more than r²SCAN's do, so it probably exaggerates differences between layers. The slab's free faces can set its gap. The melt's height is fixed by an assumed volume for each oxide, which the added thickness mostly repeats.", "note": "This is one small glass. Its step scatters from glass to glass by 0.6 to 1.2 V, depending on the layer, so only the mean of many is a prediction. A state's shares are as the DFT code divides it among the atoms, and another division would give other shares.", "zero_of_the_shifts": "The blank only adds HfO₂ to HfO₂, which should shift nothing, yet its vacuum step lies 0.26 ± 0.05 V from that of the stack with no layer, for an unknown cause. So the zero of these shifts is unsure by about that much, and those from the blank were mostly more negative than the measured ones. This layer's mean shift is negative from the blank and positive from the stack with no layer, so the calculation doesn't show which way it moves a threshold.", "threshold_shift_of_all_cells_V": {"mean": -0.092, "standard_error": 0.066, "cells": 121, "mean_from_the_stack_with_no_layer": 0.193}, "r2SCAN": {"vacuum_step_hafnia_less_silica_eV": -1.125, "slab_gap_eV": 2.094, "highest_filled_state_shares": {"O": 0.95, "Si": 0.0, "Hf": 0.03, "Sn": 0.01, "Zr": 0.01}, "lowest_empty_state_shares": {"O": 0.53, "Si": 0.02, "Hf": 0.03, "Sn": 0.4, "Zr": 0.02}, "threshold_shift_V": 0.175, "largest_force_left_eV_per_angstrom": 0.711, "dopants": {"Sn": {"effective_coordination_number": 4.98, "oxygen_bond_angstrom": 2.034, "share_of_its_oxygens_on_Si": 0.2, "share_of_its_oxygens_on_Hf": 0.75}, "Zr": {"effective_coordination_number": 5.61, "oxygen_bond_angstrom": 2.097, "share_of_its_oxygens_on_Si": 0.32, "share_of_its_oxygens_on_Hf": 0.68}}, "Si_O_Si_bridges": 45, "oxygens_on_one_Si": 7, "O_O_bonds": 0}, "structure_from_the_learned_potentials": {"cell_angstrom": [10.5, 10.5, 29.0], "elements": "O O O O Si O O Si O O O Si O O Si O O Si O O O O O O O O O O Si O Si O Si O O Si O Si O O O O Si O Si O O Si O O Si Si Si O O Si O O O O O Si Si O Si Si O Si Si Si O O O O O O O O O O Hf Hf Hf Hf Hf O Hf O O Hf Hf O O O O O O O O Hf O O O Hf Hf O Hf O O Hf Hf O Hf O O Hf O O O O O O Hf O O Hf Hf Hf O O Hf Hf Hf O Hf O O O O O O O O O O Sn Sn O O O Zr O O O Zr O O O O O Sn O O Zr Zr O O Sn", "tags": "010000101011000010001100101101100111011101101010101010001111111000110110212121212221211122121222221122121221111222212111122112112111222211111221111111111111111111111111", "positions_angstrom": [[1.927, 1.31, 7.587], [0.214, 5.083, 9.515], [3.949, 4.829, 5.815], [0.362, 1.265, 5.466], [1.901, 1.433, 5.954], [4.692, 8.739, 5.331], [6.349, 7.573, 11.592], [2.369, 4.428, 5.945], [9.183, 3.271, 13.682], [0.579, 6.617, 7.389], [10.364, 9.755, 11.737], [7.28, 6.378, 10.985], [9.398, 4.539, 7.166], [5.057, 4.369, 8.016], [8.849, 8.543, 6.011], [2.846, 0.21, 5.439], [1.109, 0.006, 9.594], [0.757, 1.27, 8.703], [10.086, 7.746, 5.29], [2.122, 8.178, 5.81], [5.295, 5.05, 13.913], [2.906, 4.314, 15.005], [7.41, 8.107, 5.378], [7.438, 3.297, 8.392], [5.624, 2.575, 10.074], [5.612, 6.641, 6.625], [4.563, 8.191, 9.717], [2.234, 8.648, 11.002], [5.364, 5.053, 6.585], [1.892, 3.85, 11.255], [5.062, 1.088, 10.505], [6.166, 9.104, 7.449], [8.04, 3.655, 6.915], [3.515, 1.443, 11.024], [8.097, 7.041, 9.734], [8.966, 8.281, 9.202], [9.86, 1.13, 7.898], [8.492, 2.794, 12.292], [5.844, 0.15, 11.587], [9.498, 3.625, 11.258], [2.357, 2.89, 5.392], [8.63, 1.279, 11.749], [8.808, 10.185, 11.454], [6.804, 4.389, 6.104], [2.862, 2.626, 11.923], [1.598, 4.3, 7.401], [4.394, 8.767, 12.392], [5.981, 8.136, 6.142], [6.068, 9.147, 14.009], [1.528, 5.65, 5.191], [6.144, 9.1, 12.335], [9.491, 1.085, 6.311], [6.128, 3.87, 9.22], [8.904, 10.156, 5.86], [3.611, 9.394, 7.637], [0.962, 7.053, 5.872], [8.272, 5.822, 12.114], [0.012, 8.128, 9.675], [8.481, 9.706, 9.894], [0.639, 2.542, 9.594], [6.463, 5.122, 10.228], [5.514, 3.542, 13.372], [3.705, 7.962, 11.132], [8.875, 8.168, 7.585], [4.966, 9.235, 8.528], [0.256, 5.11, 7.904], [3.443, 6.434, 11.545], [0.414, 3.816, 10.507], [3.306, 9.262, 6.038], [0.838, 9.232, 10.53], [5.12, 0.22, 9.153], [8.444, 2.309, 6.091], [2.7, 6.598, 23.747], [7.765, 8.739, 19.286], [2.696, 1.349, 23.75], [2.768, 0.1, 20.217], [6.198, 9.038, 23.806], [10.08, 2.652, 19.08], [4.445, 1.388, 21.796], [2.778, 5.43, 20.261], [9.699, 5.227, 22.276], [4.448, 2.642, 23.38], [0.949, 7.89, 23.378], [1.387, 10.443, 16.063], [7.947, 7.891, 23.377], [7.624, 8.804, 16.791], [1.019, 6.345, 19.638], [9.698, 0.308, 20.106], [7.947, 1.391, 21.795], [0.948, 2.64, 23.378], [1.115, 1.51, 19.697], [2.699, 9.039, 23.809], [2.306, 1.879, 16.392], [0.95, 4.112, 21.99], [0.944, 1.39, 21.794], [2.699, 3.79, 23.807], [9.697, 6.595, 23.748], [7.945, 6.641, 21.793], [4.139, 3.57, 12.375], [1.192, 2.871, 14.986], [6.196, 6.598, 23.748], [9.698, 3.786, 23.801], [10.117, 7.872, 19.268], [2.701, 10.477, 22.281], [9.496, 9.551, 18.314], [6.198, 1.349, 23.75], [6.198, 5.227, 22.277], [5.708, 10.448, 16.233], [9.663, 5.416, 20.194], [8.226, 6.816, 19.555], [4.48, 1.757, 19.627], [7.948, 9.364, 21.99], [6.198, 10.478, 22.28], [9.699, 9.035, 23.801], [6.199, 3.789, 23.804], [8.064, 1.865, 19.59], [4.446, 6.639, 21.791], [4.847, 8.478, 18.935], [5.973, 5.359, 20.221], [2.699, 2.637, 19.646], [4.904, 2.783, 17.632], [4.448, 4.112, 21.99], [4.448, 7.889, 23.378], [6.587, 6.54, 18.361], [0.302, 1.12, 14.963], [7.949, 2.642, 23.378], [6.277, 9.761, 18.236], [6.081, 4.338, 18.325], [4.448, 9.362, 21.991], [8.869, 6.098, 17.676], [4.428, 5.535, 15.807], [4.363, 6.573, 19.561], [9.7, 10.477, 22.278], [0.952, 9.363, 21.991], [2.699, 5.227, 22.278], [7.948, 4.114, 21.989], [2.819, 8.877, 16.638], [10.28, 3.966, 15.891], [6.171, 0.306, 20.049], [10.259, 9.354, 16.503], [3.244, 0.023, 14.858], [9.698, 1.345, 23.75], [0.947, 6.638, 21.793], [8.576, 6.531, 14.865], [0.816, 5.364, 13.327], [2.993, 9.39, 18.575], [9.384, 5.272, 13.682], [1.157, 0.071, 18.203], [4.271, 0.412, 18.107], [6.897, 3.191, 12.52], [7.355, 6.774, 16.389], [1.984, 2.263, 13.188], [7.971, 3.57, 18.272], [3.29, 6.91, 14.446], [2.811, 5.413, 13.166], [5.333, 7.374, 15.95], [1.03, 5.143, 18.14], [7.839, 9.376, 12.426], [7.98, 0.614, 18.065], [4.232, 5.466, 17.881], [7.607, 10.247, 15.137], [6.321, 4.911, 16.33], [2.489, 7.708, 19.404], [4.362, 1.516, 16.073], [4.193, 8.74, 14.853], [5.292, 2.416, 14.518], [6.21, 2.813, 19.828], [9.812, 4.292, 17.783]]}, "structure_after_r2SCAN": {"cell_angstrom": [10.5, 10.5, 29.0], "elements": "O O O O Si O O Si O O O Si O O Si O O Si O O O O O O O O O O Si O Si O Si O O Si O Si O O O O Si O Si O O Si O O Si Si Si O O Si O O O O O Si Si O Si Si O Si Si Si O O O O O O O O O O Hf Hf Hf Hf Hf O Hf O O Hf Hf O O O O O O O O Hf O O O Hf Hf O Hf O O Hf Hf O Hf O O Hf O O O O O O Hf O O Hf Hf Hf O O Hf Hf Hf O Hf O O O O O O O O O O Sn Sn O O O Zr O O O Zr O O O O O Sn O O Zr Zr O O Sn", "tags": "010000101011000010001100101101100111011101101010101010001111111000110110212121212221211122121222221122121221111222212111122112112111222211111221111111111111111111111111", "positions_angstrom": [[1.927, 1.31, 7.587], [0.233, 5.14, 9.512], [3.949, 4.829, 5.815], [0.362, 1.265, 5.466], [1.901, 1.433, 5.954], [4.692, 8.739, 5.331], [6.611, 7.693, 11.574], [2.369, 4.428, 5.945], [9.022, 3.213, 13.607], [0.579, 6.617, 7.389], [10.4, 9.719, 11.784], [7.378, 6.347, 10.969], [9.398, 4.539, 7.166], [5.057, 4.369, 8.016], [8.849, 8.543, 6.011], [2.846, 0.21, 5.439], [1.109, 0.059, 9.657], [0.757, 1.27, 8.703], [10.086, 7.746, 5.29], [2.122, 8.178, 5.81], [5.226, 5.101, 13.626], [2.952, 4.196, 14.788], [7.41, 8.107, 5.378], [7.438, 3.297, 8.392], [5.649, 2.565, 10.03], [5.612, 6.641, 6.625], [4.606, 8.184, 9.712], [2.26, 8.697, 11.024], [5.364, 5.053, 6.585], [1.969, 3.857, 11.101], [5.131, 1.077, 10.45], [6.166, 9.104, 7.449], [8.04, 3.655, 6.915], [3.562, 1.363, 10.901], [8.193, 6.945, 9.694], [8.988, 8.244, 9.205], [9.86, 1.13, 7.898], [8.48, 2.827, 12.144], [5.892, 0.116, 11.57], [9.548, 3.632, 11.203], [2.357, 2.89, 5.392], [8.652, 1.304, 11.611], [8.87, 10.213, 11.522], [6.804, 4.389, 6.104], [2.915, 2.593, 11.716], [1.598, 4.3, 7.401], [4.451, 8.662, 12.337], [5.981, 8.136, 6.142], [6.086, 9.085, 13.994], [1.528, 5.65, 5.191], [6.138, 9.101, 12.324], [9.491, 1.085, 6.311], [6.138, 3.89, 9.205], [8.904, 10.156, 5.86], [3.611, 9.394, 7.637], [0.962, 7.053, 5.872], [8.33, 5.758, 12.103], [0.046, 8.169, 9.656], [8.427, 9.573, 10.068], [0.633, 2.578, 9.533], [6.46, 5.152, 10.223], [5.542, 3.598, 13.098], [3.69, 7.946, 11.048], [8.875, 8.168, 7.585], [4.966, 9.235, 8.528], [0.256, 5.11, 7.904], [3.409, 6.409, 11.355], [0.441, 3.845, 10.447], [3.306, 9.262, 6.038], [0.855, 9.254, 10.533], [5.208, 0.203, 9.126], [8.444, 2.309, 6.091], [2.706, 6.505, 23.365], [7.775, 8.702, 18.978], [2.702, 1.256, 23.368], [2.775, -0.001, 19.749], [6.204, 8.945, 23.423], [10.083, 2.558, 18.743], [4.451, 1.295, 21.413], [2.781, 5.364, 19.874], [9.704, 5.134, 21.893], [4.454, 2.548, 22.997], [0.955, 7.797, 22.995], [1.376, 10.58, 15.62], [7.953, 7.798, 22.995], [7.549, 8.612, 16.523], [1.039, 6.266, 19.278], [9.725, 0.189, 19.726], [7.953, 1.298, 21.412], [0.954, 2.547, 22.996], [1.11, 1.376, 19.331], [2.705, 8.946, 23.427], [2.262, 1.853, 16.062], [0.956, 4.019, 21.607], [0.95, 1.296, 21.411], [2.704, 3.696, 23.425], [9.703, 6.502, 23.365], [7.951, 6.547, 21.41], [4.177, 3.576, 12.108], [1.186, 2.998, 14.676], [6.202, 6.504, 23.365], [9.704, 3.693, 23.418], [10.115, 7.783, 18.786], [2.706, 10.384, 21.898], [9.451, 9.532, 18.007], [6.204, 1.255, 23.368], [6.204, 5.134, 21.894], [6.21, 10.77, 15.936], [9.662, 5.325, 19.772], [8.211, 6.765, 19.224], [4.432, 1.61, 19.259], [7.954, 9.27, 21.607], [6.204, 10.384, 21.897], [9.705, 8.942, 23.418], [6.205, 3.696, 23.422], [8.062, 1.812, 19.283], [4.452, 6.545, 21.408], [4.796, 8.4, 18.482], [5.967, 5.24, 19.849], [2.67, 2.512, 19.248], [4.834, 2.704, 17.331], [4.454, 4.018, 21.608], [4.454, 7.796, 22.995], [6.556, 6.509, 18.064], [0.299, 1.231, 14.532], [7.954, 2.548, 22.996], [6.273, 9.704, 17.937], [6.049, 4.202, 18.057], [4.454, 9.268, 21.608], [8.793, 5.984, 17.348], [4.348, 5.441, 15.593], [4.367, 6.523, 19.25], [9.706, 10.384, 21.895], [0.958, 9.27, 21.609], [2.704, 5.133, 21.895], [7.954, 4.02, 21.606], [2.554, 8.736, 16.195], [10.198, 4.082, 15.598], [6.092, 0.174, 19.684], [9.686, 9.824, 15.847], [3.374, -0.005, 14.663], [9.704, 1.252, 23.368], [0.953, 6.545, 21.411], [8.642, 6.649, 14.673], [0.849, 4.967, 13.272], [2.951, 9.281, 18.107], [9.416, 5.177, 13.731], [1.03, -0.105, 17.736], [4.286, 0.268, 17.594], [6.888, 3.238, 12.245], [7.257, 6.582, 16.108], [2.09, 2.237, 13.002], [7.956, 3.49, 17.978], [3.147, 6.785, 14.182], [2.856, 5.256, 12.884], [5.204, 7.306, 15.707], [1.051, 5.071, 17.76], [7.94, 9.627, 12.759], [7.989, 0.536, 17.801], [4.236, 5.358, 17.596], [7.779, 9.849, 14.998], [6.258, 4.792, 16.015], [2.481, 7.636, 19.004], [4.45, 1.5, 15.733], [4.05, 8.54, 14.601], [5.323, 2.469, 14.223], [6.17, 2.67, 19.488], [9.797, 4.251, 17.567]]}, "run_times": ["melt and quench of 2 cells with the learned potential PET-MAD, 64 runs (168 atoms): 2,034 to 7,077 s each on 4 vCPUs (AMD EPYC, Intel Xeon).", "r²SCAN relaxation, 127 runs (168 atoms): 129 to 1,223 s each on 16 vCPUs (AMD EPYC, Intel Xeon).", "HSE06 single point, 4 runs (168 atoms): 592 to 696 s each on 16 vCPUs (AMD EPYC, Intel Xeon)."]}